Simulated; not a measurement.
{"formula": "Na3CeSb3Se8", "space_group": "R-3m", "property": "Mössbauer parameters", "of": {"nucleus": "121Sb"}, "method": {"name": "r²SCAN+rVV10", "program": "dft", "known_error": "In our tests its isomer shifts missed 16 measured ones by 0.5 mm/s on average, and its quadrupole couplings missed 83 measured ones of various elements, three of them Sb's, by 10% in the median."}, "notes": ["The parameters are for atoms at rest. Velocities are for the γ ray of 37.13 keV. The coupling is eQVzz, for the ground level's tabulated quadrupole moment Q of −543 mb (Stone, IAEA, INDC(NDS)-0833, 2021).", "The isomer shift is against InSb, from the density at the nucleus by a straight line that is fitted to the measured shifts of 16 sites. In our tests that line put InSb itself at +0.47 mm/s, and not at zero. How well it ranks similar crystals hasn't been tested.", "Spin–orbit coupling is left out, which can move the gradients at and beside Ce and Sb. In our tests it moved some heavy elements' by next to nothing, and Bi's in Bi₂Se₃ by over half.", "The remaining notes are on the crystal's structure and ground state.", "r²SCAN leaves the 4f electron of trivalent Ce at the Fermi level, which can make an insulator a metal. A partly filled 4f shell has several states in r²SCAN, and a calculation can end in one that is up to 0.1 eV per atom above the lowest.", "Without spin–orbit coupling, a narrow gap in r²SCAN+rVV10 of a compound of Sb, Te, Hg or Tl can be too wide as well as too narrow."], "caution": "The crystal's structure or ground state is in some doubt; see the notes after the results.", "values": {"sites": {"Sb": {"isomer_shift_mm_per_s": -8.2, "quadrupole_coupling_mm_per_s": 0.89, "Vzz_1e21_V_per_m2": -2.02, "asymmetry": 0.41, "Vzz_axis": "at 48° to its shortest bond (to Se)"}}}, "structure": {"cell": {"a": 8.245, "c": 20.727}, "sites": [["Na", "9d", 0.5, 0, 0.5], ["Ce", "3a", 0, 0, 0], ["Sb", "9e", 0.5, 0, 0], ["Se", "6c", 0, 0, 0.2541], ["Se", "18h", 0.1663, 0.8337, 0.0769]], "relaxed_in": "r²SCAN+rVV10", "starting_structure": "a calculated one from the Alexandria database"}, "ground_state": {"method": "r²SCAN+rVV10", "program": "dft", "energy_above_hull_meV_per_atom": 55, "magnetic_order": "none"}, "notes_on_the_results": {"notes": ["By Löwdin's projections, Sb's valence shell holds 1.94 s and 2.34 p electrons, of which the p orbital along the axis of Vzz holds 0.79 electrons, and the two across it 0.78 each on average. These counts move charge from anions to cations, so they compare only between sites with like neighbours, and to about 0.03 electron. In our tests an imbalance of under 0.2 electron followed the gradient poorly. In a few test crystals an s electron was worth about −19 mm/s of shift, and a p electron +1.", "The remaining notes are on the crystal's structure and ground state.", "Its Ce comes out tetravalent, with no moment, which is doubtful in a compound without N, O, F or Cl: in our tests Ce was trivalent in all 30 such compounds that had a gap and a measured structure, though most of their formulas ask for that. So the real crystal, if it exists, may have moments on Ce, and then a narrower gap or none, whatever the method's usual error."]}, "run_times": {"this_property": ["r²SCAN+rVV10 single point with electric field gradients (15 atoms, 98 k-points): 82 s on 4 vCPUs (Intel Xeon).", "r²SCAN+rVV10 single point (15 atoms, 98 k-points): 93 s on 4 vCPUs (Intel Xeon).", "Together these used 12 vCPU-minutes."]}}